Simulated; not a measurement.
{"formula": "Sr2PtSbO6", "space_group": "C2/m", "property": "phonon spectrum", "method": {"name": "harmonic phonons by finite displacements in r²SCAN", "program": "The DFT code for the forces and phonopy 4.13 for the interpolation, with our own scripts for the force constants and sums", "known_error": "In our tests of r²SCAN on magnetic insulators, mostly with a U, the highest optical frequency at Γ, without any longitudinal shift, was typically 1% from the measured one and at worst 35% (17 crystals), and the entropy, which lacks the spins' part, up to 22% too low (4)."}, "notes": ["The force constants are from frozen waves at 8 distinct wavevectors, on a superlattice that is at least 9 Å across.", "Its magnetic state has less symmetry than its space group, as has any distortion that comes with it, which can split modes, and where it makes two kinds of one named point, the softer is listed.", "The LO–TO splitting is from Born charges and ε∞ found by perturbation theory with PBEsol+U, on the crystal as relaxed in PBEsol+U, with a U of 2.5 eV on Pt, so the longitudinal modes and the highest frequency are less sure than the rest.", "On a superlattice under 10 Å across the displacements may be off by 5% or more, since it has few of the long waves on which they rest.", "The sums over the modes are given whether or not the crystal survives to each temperature, and leave out anharmonicity, thermal expansion and the spins' part.", "An instability between the calculated wavevectors could be missed, as could a weak one to a uniform strain.", "The Debye temperature is that of a Debye spectrum with the same mean frequency, and can lie far from the usual one, which rests on the sound waves.", "The dispersion's lines are in the reciprocal axes of the conventional cell, and run from Γ up to the wave that doubles the primitive cell. A point with * is interpolated, which is least sure for the lowest branches, and can make a real mode imaginary. At ζ = 0 the longitudinal modes have their shift for that direction. On a superlattice under 10 Å across, a low mode with * can be off by half or more, as one was in our test of HfVGe. The moments make some equivalent directions unlike. Each line is only one of those, and its indices don't say which.", "Wavevectors q are in the reciprocal axes of the conventional cell.", "The values leave out spin–orbit coupling.", "The remaining notes are on the crystal's structure and ground state.", "With spin–orbit coupling a gap in r²SCAN is usually too narrow, so it needn't be nearer the real one than the gap without.", "The magnetic orders were compared without spin–orbit coupling, which is strong on Pt, and can change which is lowest.", "r²SCAN can choose the wrong magnetic order, or give one to a crystal that really has none."], "caution": "The crystal's structure or ground state is in some doubt; see the notes after the results.", "values": {"has_imaginary_modes": false, "highest_frequency_cm-1": 766, "optical_frequencies_at_gamma_cm-1": [100, 124, 129, 134, 143, 161, 164, 197, 199, 229, 234, 266, 267, 280, 310, 343, 368, 384, 442, 444, 473, 600, 609, 625, 636, 702, 762], "frequencies_at_zone_boundary_cm-1": {"q = (1, 0, 0)": [33, 67, 73, 107, 111, 127, 137, 152, 155, 176, 177, 208, 220, 236, 283, 285, 286, 312, 325, 379, 383, 446, 446, 507, 601, 609, 654, 670, 705, 762], "q = (0, 0, 1/2)": [61, 63, 89, 109, 128, 136, 142, 144, 153, 168, 182, 203, 208, 212, 282, 288, 294, 316, 375, 378, 395, 444, 445, 487, 575, 599, 606, 675, 756, 763], "q = (1/2, 1/2, 0)": [71, 72, 104, 116, 121, 127, 133, 154, 168, 169, 174, 186, 232, 248, 271, 302, 305, 309, 361, 382, 403, 433, 457, 467, 592, 630, 640, 688, 714, 736], "q = (1/2, 1/2, 1/2)": [78, 89, 90, 94, 109, 115, 135, 138, 164, 186, 206, 223, 233, 240, 255, 288, 305, 307, 359, 380, 404, 437, 459, 470, 587, 620, 635, 696, 714, 722], "q = (1, 0, 1/2)": [87, 91, 106, 112, 115, 130, 134, 138, 160, 167, 174, 196, 210, 232, 290, 293, 302, 312, 381, 385, 406, 442, 467, 475, 599, 604, 606, 644, 742, 766]}, "dispersion_cm-1": {"(ζ, 0, 0)": {"ζ = 0": [0, 0, 0, 100, 124, 131, 134, 150, 161, 164, 197, 225, 234, 234, 266, 267, 282, 310, 344, 368, 384, 442, 444, 507, 600, 609, 625, 687, 705, 762], "ζ = 1/2*": [27, 50, 74, 80, 123, 130, 131, 152, 158, 158, 206, 216, 220, 234, 271, 281, 285, 311, 335, 377, 381, 444, 445, 507, 600, 609, 632, 684, 706, 762], "ζ = 1": [33, 67, 73, 107, 111, 127, 137, 152, 155, 176, 177, 208, 220, 236, 283, 285, 286, 312, 325, 379, 383, 446, 446, 507, 601, 609, 654, 670, 705, 762]}, "(0, ζ, 0)": {"ζ = 0": [0, 0, 0, 112, 124, 129, 134, 143, 161, 164, 199, 202, 229, 234, 266, 280, 292, 343, 363, 368, 384, 442, 445, 473, 600, 625, 636, 664, 702, 762], "ζ = 1/2*": [65, 84, 106, 111, 119, 123, 140, 154, 159, 169, 180, 182, 235, 249, 275, 298, 300, 312, 359, 383, 415, 417, 460, 468, 596, 630, 639, 686, 713, 737], "ζ = 1": [33, 67, 73, 107, 111, 127, 137, 152, 155, 176, 177, 208, 220, 236, 283, 285, 286, 312, 325, 379, 383, 446, 446, 507, 601, 609, 654, 670, 705, 762]}, "(0, 0, ζ)": {"ζ = 0": [0, 0, 0, 100, 124, 130, 134, 143, 161, 164, 197, 202, 229, 234, 266, 267, 310, 342, 368, 384, 394, 442, 444, 476, 600, 609, 625, 681, 734, 762], "ζ = 1/4*": [37, 58, 98, 102, 109, 133, 133, 137, 154, 168, 185, 193, 223, 235, 274, 276, 300, 325, 373, 383, 397, 444, 445, 481, 597, 600, 607, 680, 747, 761], "ζ = 1/2": [61, 63, 89, 109, 128, 136, 142, 144, 153, 168, 182, 203, 208, 212, 282, 288, 294, 316, 375, 378, 395, 444, 445, 487, 575, 599, 606, 675, 756, 763]}}, "density_of_states": {"bin_width_cm-1": 40, "percent_of_modes": [0, 5, 11, 12, 9, 7, 5, 9, 2, 7, 5, 6, 1, 0, 3, 7, 2, 4, 4, 1]}, "mean_frequency_cm-1": 324, "mean_frequency_by_element_cm-1": {"Sr": 136, "Pt": 159, "Sb": 229, "O": 430}, "debye_temperature_of_the_mean_frequency_K": 621, "widest_gap_cm-1": 58, "branch_groups": [{"branches": 24, "range_cm-1": [0, 517], "kinetic_energy_percent": {"O": 51, "Sr": 25, "Pt": 12, "Sb": 12}}, {"branches": 6, "range_cm-1": [575, 766], "kinetic_energy_percent": {"O": 96}}], "zero_point_energy_meV_per_atom": 60.2, "vibrational_free_energy_meV_per_atom": {"50 K": 60, "100 K": 58, "200 K": 46, "298 K": 27, "600 K": -69, "1000 K": -253}, "vibrational_entropy_J_per_K_mol_atoms": {"50 K": 1.8, "100 K": 6.4, "200 K": 15.3, "298 K": 22.5, "600 K": 37.8, "1000 K": 50.0}, "isochoric_heat_capacity_J_per_K_mol_atoms": {"50 K": 4.0, "100 K": 9.5, "200 K": 16.3, "298 K": 19.8, "600 K": 23.3, "1000 K": 24.3}, "isochoric_specific_heat_at_298_K_J_per_g_K": 0.337, "mean_on_site_force_constant_N_per_m": {"Sr": 110, "Pt": 452, "Sb": 523, "O": 207}, "rms_displacement_along_one_axis_at_298_K_Å": {"Sr": 0.086, "Pt": 0.063, "Sb": 0.062, "O": 0.089}, "rms_displacement_along_one_axis_at_0_K_Å": {"Sr": 0.041, "Pt": 0.028, "Sb": 0.03, "O": 0.057}, "rms_displacement_by_axis_at_298_K_Å": {"Sr": {"a": 0.086, "b": 0.093, "c": 0.082}, "Pt": {"a": 0.068, "b": 0.059, "c": 0.06}, "Sb": {"a": 0.065, "b": 0.059, "c": 0.065}, "O": {"a": 0.089, "b": 0.092, "c": 0.092}}}, "structure": {"cell": {"a": 11.077, "b": 5.426, "c": 4.98, "beta": 109.61}, "sites": [["Sr", "4i", 0.2324, 0, 0.7151], ["Pt", "2a", 0, 0, 0], ["Sb", "2d", 0, 0.5, 0.5], ["O", "4i", 0.3261, 0, 0.2334], ["O", "8j", 0.073, 0.2468, 0.2952]], "relaxed_in": "r²SCAN", "starting_structure": "a calculated one from the Alexandria database"}, "ground_state": {"method": "r²SCAN", "program": "dft", "energy_above_hull_meV_per_atom": 64, "magnetic_order": "antiferromagnetic"}, "notes_on_the_results": {"notes": ["The optical frequencies at Γ are without the shift of the longitudinal modes, which takes none above the highest.", "The zone's boundary is listed only where a wave doubles the cell. The softest mode there has 69% of its kinetic energy on Sr and 31% on O, and moves the atoms mostly along b.", "The forces are those of its calculated antiferromagnetic order at 0 K.", "The remaining notes are on the crystal's structure and ground state.", "Without a U, the gap in r²SCAN of a compound with moments on an open d shell can be several times too narrow."]}, "run_times": {"this_property": ["r²SCAN single point, 151 runs (spin-polarised): from 35 s (20 atoms, 256 k-points) to 2.1 min (40 atoms, 128 k-points) on 16 vCPUs, summing to 3.3 h.", "PBEsol+U single point, 4 runs (20 atoms, spin-polarised): from 12 s (3×3×3 k-mesh, light settings) to 22 s (36 k-points) on 4 vCPUs (AMD EPYC), summing to 70 s.", "PBEsol+U single point, 2 runs (20 atoms, spin-polarised): 18 s (144 k-points) and 23 s (192 k-points) on 16 vCPUs (AMD EPYC).", "PBEsol+U search for the lowest filling of the orbitals, 2 runs (20 atoms, 12 k-points, spin-polarised, light settings): 9 to 11 s each on 4 vCPUs (AMD EPYC).", "PBEsol+U relaxation (20 atoms, 72 k-points, spin-polarised, 7 steps): 25 s on 16 vCPUs (AMD EPYC).", "PBEsol+U single point with band energies, 3 runs (20 atoms, 144 k-points, spin-polarised): from 22 s (bands at 51 k-points) to 39 s (bands at 252 k-points) on 16 vCPUs (AMD EPYC), summing to 84 s.", "PBEsol+U DFPT permittivity and Born charges with their ground state (20 atoms, 144 k-points, further k-points of its own for the field's response, spin-polarised): 2.1 min on 16 vCPUs (AMD EPYC).", "phonopy, phonon spectrum and thermal properties from given force constants (10 atoms): 5 s on 4 vCPUs (AMD EPYC).", "phonopy, phonon density of states from given force constants (10 atoms): 3 s on 4 vCPUs (AMD EPYC).", "phonopy, phonon dispersion from given force constants (10 atoms): 2 s on 4 vCPUs (AMD EPYC).", "Together these used 54 vCPU-hours."]}}